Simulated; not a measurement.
{"series": "H beside an impurity on one Ga site of amorphous InGa₃Zn₂O₈ (at Ga12) in a stack of amorphous HfO₂ on amorphous InGa₃Zn₂O₈, by the impurity", "what_changes": "the impurity", "about": "These values are gathered from the members' own records, and the series may have further members that aren't given here. A pair of members is compared in the methods that have both. The methods disagree on it if two put it in opposite orders, each by more than any stated margin, and it's otherwise too close to tell if one is within that margin. Signs are counted likewise. A percentage is null where the mean size is within the margin. Agreement between methods doesn't show that they're right.", "quantities": [{"quantity": "the binding energy against the free atoms or radicals, in eV, with the Fermi level at mid-gap in amorphous InGa₃Zn₂O₈", "methods_and_checks": ["Plane-wave PAW DFT, with waves that fade out about a cutoff of 510 eV and end at 561, the one k-point (¼, ¼, ¼) and 0.01 eV of Gaussian smearing. The meta-GGA r²SCAN and the screened hybrid HSE06 each relaxed all the atoms, at a fixed lattice. The learned potential PET-MAD proposed the forms. Each defect is in its lowest held charge, and a group such as OH is whole unless a note says otherwise. A layer's band edges are calculated apart, in the same functional on a k-mesh, and lined up by the potential at its inner atoms. They are the bulk material's, and lack a thin layer's confinement, though a monolayer's are those of the lone sheet. A crystal's have r²SCAN's shift from spin–orbit coupling, which nothing else has, and a glass's lie in the tails of its bands. Against 10 measured activation energies of H₂'s reaction with dangling bonds and of the H's loss, with zero-point terms, HSE06 was 0.35 eV off on average (16% of their size). That missed our marks, but beat predicting no change between like cases. The others' mean misses were: HISS 0.36 eV (17%), r²SCAN 0.39 eV (18%). At the Si and Ge of a channel, its barriers counted from H₂ in the gas were on average 0.33 eV too low (21%), and its energies to free an H atom 0.48 eV too high (18%). Some of the measured barriers count from H₂ dissolved in the oxide, which could move that first error by 0.1 eV (6%) either way. Those are all in Si, SiGe, SiC or SiO₂, and no other material's, passivant's or step's energy was checked. r²SCAN's anharmonic X–H stretches were on average 2.6% from 12 measured ones, some of them on free surfaces. That failed our check, as it did no better between like cases than predicting no change. Against 10 measured levels of dangling bonds at Si and SiC under SiO₂, HSE06 was 0.58 eV off on average (28% of the gap). That failed our check, as it did no better between like cases than predicting no change. On Si its +1/0 levels were on average 0.31 eV too low (28%), and its 0/−1 levels 0.13 eV too high (12%). On SiC those of a C adatom over a second-layer C, which may not be the measured centre, were 2.01 eV too high (62%). Against 46 measured levels of main-group defects in bulk crystals, placed in the middle of such stacks' channels, HSE06 gave a value for 43, and was 0.13 eV off on average (7% of the gap). That missed our marks, but beat predicting no change between like cases. Against 24 measured levels of transition metals placed likewise, HSE06 was 0.18 eV off on average (13% of the gap). That passed our check. Against 9 measured levels in insulators, which are less surely assigned, HSE06 gave a value for 7, and was 0.54 eV off on average (8% of the insulator's calculated gap), mostly too low. That missed our marks, but beat predicting no change between like cases. Against 36 measured valence offsets at insulators, HSE06 was 0.73 eV off on average (36% of their size), mostly too low. That missed our marks, but beat predicting no change between like cases. HSE06's isotropic hyperfine couplings were a median of 22% from 9 measured ones. That missed our marks, but beat predicting no change between like cases."], "members": [{"member": "Al", "note": "At mid-gap HSE06 has the charge 0 when bare, and +1 with the passivant.", "HSE06": 4.43, "HISS": 4.59, "r²SCAN": 4.14}, {"member": "Ge", "note": "At mid-gap HSE06 has the charge +1 when bare, and +2 with the passivant. Bare: In HSE06 these atoms have left their sites in the clean stack, by up to 1.5 Å: in charge +1, Zn51. The energies and levels of such a charge include that rearrangement. With the passivant: In HSE06 these atoms have left their sites in the clean stack, by up to 1.5 Å: in charge +2, Zn51. The energies and levels of such a charge include that rearrangement.", "HSE06": 4.2, "HISS": 4.33, "r²SCAN": 3.9}, {"member": "Hf", "note": "At mid-gap HSE06 has the charge +1 when bare, and +2 with the passivant. Bare: In HSE06's charge +1 the atoms that have moved or rebonded reach nearly or right across the cell, so that form may need its own periodic images. Bare: In HSE06's charge +1 the stack has rebonded well beyond the defect, and an atom over 5 Å away has moved by over 1 Å. Its energy and levels include that rearrangement. With the passivant: In HSE06's charge +2 the stack has rebonded well beyond the defect, and an atom over 5 Å away has moved by over 1 Å. Its energy and levels include that rearrangement.", "HSE06": 4.45, "HISS": 4.41, "r²SCAN": 4.22}, {"member": "Mg", "note": "At mid-gap HSE06 has the charge +1 when bare, and 0 with the passivant. Bare: In HSE06's charge +1 the stack's own anions have bonded to each other (O85–O227), which takes two holes. A level that makes such a bond may be the stack's own, and the search reaches it beside only some defects. With the passivant: In HSE06's charge +2 the stack's own anions have bonded to each other (O85–O227), which takes two holes. A level that makes such a bond may be the stack's own, and the search reaches it beside only some defects.", "HSE06": 4.81, "HISS": 4.87, "r²SCAN": 4.54}, {"member": "Si", "note": "At mid-gap HSE06 has the charge +1 when bare, and +2 with the passivant. Bare: In charge +1 the atoms ended in different forms in HSE06 and r²SCAN, so part of their difference is one of structure.", "HSE06": 4.33, "HISS": 4.48, "r²SCAN": 4.08}, {"member": "Sn", "note": "At mid-gap HSE06 has the charge +1 when bare, and +2 with the passivant. With the passivant: In HSE06 these atoms have left their sites in the clean stack, by up to 1.6 Å: in charge +2, Zn42 and O218. The energies and levels of such a charge include that rearrangement. With the passivant: In HSE06's charge +2 the stack has rebonded well beyond the defect, and an atom over 5 Å away has moved by over 1 Å. Its energy and levels include that rearrangement.", "HSE06": 4.77, "HISS": 5.13, "r²SCAN": 4.32}, {"member": "Ti", "note": "At mid-gap HSE06 has the charge +1 when bare, and +2 with the passivant. With the passivant: In HSE06's charge +2 the stack has rebonded well beyond the defect, and an atom over 5 Å away has moved by over 1 Å. Its energy and levels include that rearrangement.", "HSE06": 4.4, "HISS": 4.51, "r²SCAN": 4.09}, {"member": "W", "note": "At mid-gap HSE06 has the charge +3 when bare, and +4 with the passivant. Bare: In HSE06 these atoms have left their sites in the clean stack, by up to 1.9 Å: in charge +3 and +2, W261, Zn42 and Zn51. The energies and levels of such a charge include that rearrangement. Bare: In charge +3 the atoms ended in different forms in HSE06 and r²SCAN, so part of their difference is one of structure. Bare: In HSE06's charge +3 and +2 the stack has rebonded well beyond the defect, and an atom over 5 Å away has moved by over 1 Å. Its energy and levels include that rearrangement. With the passivant: In HSE06 these atoms have left their sites in the clean stack, by up to 1.8 Å: in charge +4 and +3, Zn42, O113 and O212. The energies and levels of such a charge include that rearrangement.", "HSE06": 3.86, "HISS": 3.81, "r²SCAN": 3.79}], "agreement": {"margin": 0.05, "all methods": {"on_each_member's_sign": {"agree": 8, "disagree": 0}, "on_each_pair's_order": {"agree": 22, "disagree": 4, "too_close_to_tell": 2}}, "HISS against HSE06": {"on_each_member's_sign": {"agree": 8, "disagree": 0}, "on_each_pair's_order": {"agree": 22, "disagree": 1, "too_close_to_tell": 5}, "mean_difference": 0.11, "mean_absolute_difference_as_percent_of_the_mean_size": 3.0, "mean_absolute_difference_in_changes_between_members_as_percent_of_their_mean_size": 42.1}, "r²SCAN against HSE06": {"on_each_member's_sign": {"agree": 8, "disagree": 0}, "on_each_pair's_order": {"agree": 23, "disagree": 0, "too_close_to_tell": 5}, "mean_difference": -0.271, "mean_absolute_difference_as_percent_of_the_mean_size": 6.2, "mean_absolute_difference_in_changes_between_members_as_percent_of_their_mean_size": 32.7}}}, {"quantity": "the energy that passivation takes up, in eV, with atoms exchanged with their elements and the Fermi level at mid-gap in amorphous InGa₃Zn₂O₈"}]}